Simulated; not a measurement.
{"formula": "Mg3Al14O24", "space_group": "Cm", "property": "point defect", "of": {"defect": "Mg on Al's site", "site": ["Al", "4b", 0.004, 0.2481, 0.3804]}, "method": {"name": "DD-RSH-CAM supercell at one k-point, with the atoms held where r²SCAN left them after a search in PBEsol, and corrected for its size", "program": "VASP 6.6.1, with our DFT code for the band gap and the permittivities, and pydefect 0.10.1 for the correction", "known_error": "This sort of defect wasn't checked systematically, but donors' levels deeper than 0.1 eV were 0.4 eV from measured ones on average, and anion vacancies' 0.2 eV."}, "notes": ["Only the nearest neighbours are listed, so longer bonds may be left out.", "In our tests on nine oxides of Zn, Cd or main-group metals, DD-RSH-CAM's gap was always wider than the measured one, by 0.7 eV on average. So this gap may be too wide, and levels may lie nearer one edge or both than is given.", "The remaining notes are on the crystal's structure and ground state.", "The gap in r²SCAN is typically 20 to 30% too narrow, by our tests."], "values": {"host_band_gap_eV": 8.58, "stable_charges": [0, -1], "further_charges_may_be_stable": true, "transition_levels": [{"charges": "0/-1", "above_valence_band_eV": 2.54, "below_conduction_band_eV": 6.04}]}, "structure": {"cell": {"a": 18.573, "b": 5.679, "c": 8.019, "beta": 114.62}, "sites": [["Mg", "2a", 0, 0, 0], ["Mg", "2a", 0.1724, 0, 0.4174], ["Mg", "2a", 0.5067, 0, 0.755], ["Al", "2a", 0.0913, 0, 0.7106], ["Al", "2a", 0.3333, 0, 0.3383], ["Al", "2a", 0.4166, 0, 0.0467], ["Al", "2a", 0.588, 0, 0.2076], ["Al", "2a", 0.668, 0, 0.672], ["Al", "2a", 0.752, 0, 0.3736], ["Al", "2a", 0.8396, 0, 0.0851], ["Al", "2a", 0.9195, 0, 0.5448], ["Al", "4b", 0.004, 0.2481, 0.3804], ["Al", "4b", 0.1732, 0.2453, 0.0374], ["Al", "4b", 0.3337, 0.242, 0.7231], ["O", "2a", 0.0773, 0, 0.462], ["O", "2a", 0.0963, 0, 0.953], ["O", "2a", 0.2467, 0, 0.1356], ["O", "2a", 0.2669, 0, 0.6333], ["O", "2a", 0.4134, 0, 0.8079], ["O", "2a", 0.4235, 0, 0.2989], ["O", "2a", 0.5816, 0, 0.4526], ["O", "2a", 0.5979, 0, 0.9872], ["O", "2a", 0.7517, 0, 0.1263], ["O", "2a", 0.7557, 0, 0.6238], ["O", "2a", 0.9064, 0, 0.7604], ["O", "2a", 0.9242, 0, 0.3048], ["O", "4b", 0.0005, 0.2216, 0.608], ["O", "4b", 0.0052, 0.2798, 0.151], ["O", "4b", 0.1614, 0.2519, 0.7937], ["O", "4b", 0.1711, 0.2807, 0.279], ["O", "4b", 0.3358, 0.2706, 0.4615], ["O", "4b", 0.3471, 0.2528, 0.9654]], "relaxed_in": "r²SCAN", "starting_structure": "a calculated one from the Materials Project"}, "ground_state": {"method": "r²SCAN", "program": "our DFT code", "energy_above_hull_meV_per_atom": 21, "magnetic_order": "none"}, "notes_on_the_results": {"notes": ["Charges from +1 to −1 were calculated, in a supercell of 82 atoms whose images lie 9.7 Å apart. There, at one mean-value k-point, away from Γ, VASP relaxed ten defect structures with PBEsol, and then, with r²SCAN, the best at each charge that the defect held. A relaxation stops, often at its first step in the second functional, once it is predicted to gain under 4 meV more in the first or 8 meV in the second, and that gain is counted. One that runs out of steps may have up to 50 meV left. The size correction (after Kumagai and Oba) uses a static permittivity of 8.1 to 8.6 by axis. Of three sites it is on the one that is lowest at a charge of −1, by 0.32 and 0.40 eV in PBEsol. Its other charges were started only there, and on another site its levels may differ. Of the eleven sites that Al has, only three were calculated.", "VASP then ran DD-RSH-CAM on two of the defect's structures and on the perfect cell, with the atoms held. Those are the states that were stable in r²SCAN or might become so, and the hybrid hasn't tested any other charge. The valence-band top is the perfect cell's highest level, moved by r²SCAN's step from its k-point to the true top, and the gap of 8.6 eV is DD-RSH-CAM's by our DFT code. DD-RSH-CAM's share of exact exchange falls from 100% at short range to 34% at long range, which is the inverse of the crystal's electronic permittivity, and is half way between at 0.3 Å.", "As the Fermi level rises through the gap, the defect's charge goes from 0 to −1. (0/−1) lies 2.54 eV above the valence-band top and 6.04 eV below the conduction-band bottom. No positive state was found to be stable in the gap (but no starting structure put a second hole into the first one's distortion).", "Counting from the valence-band top, the study from r²SCAN's energies, in HSE06's gap of 6.4 eV, has (0/−1) at 1.75 eV. That puts (0/−1) 4.69 eV below HSE06's conduction-band bottom. That study's energy at a charge of 0 isn't plain r²SCAN's, whose self-interaction tends to spread a carrier. The trapped hole's energy is taken from its orbital, as calculated in the same structure without that carrier.", "At a charge of −1, it has 6 O at 1.98 to 2.07 Å, where Al had 6 O at 1.86 to 1.97 Å. At a charge of 0, with one unpaired electron and 86% of the atoms' spin on one O, it has 6 O at 1.99 to 2.08 Å, where Al had 6 O at 1.86 to 1.97 Å.", "With self-interaction taken out, the study in r²SCAN traps a hole 1.75 eV from the valence-band top, at a charge of 0. Methods can differ by half an eV or more on such a carrier, even on one structure."]}, "run_times": {"this_property": ["Our DFT code, r²SCAN DFPT permittivity and Born charges with their ground state (41 atoms, 24 k-points, further k-points of its own for the field's response): 80 s on 4 vCPUs (Intel Xeon 6975P-C).", "Our DFT code, RPA@r²SCAN dielectric matrix at one q-point with its ground state (41 atoms, 3 k-points, 1,604 empty bands, 150 eV screening cutoff): 74 s on 16 vCPUs (AMD EPYC).", "Our DFT code, DD-RSH-CAM single point (41 atoms, 16 k-points): 69 s on 16 vCPUs (AMD EPYC).", "Our DFT code, r²SCAN single point (41 atoms, 24 k-points): 41 s on 4 vCPUs (Intel Xeon).", "Our DFT code, HSE06 single point (41 atoms, 16 k-points): 83 s on 16 vCPUs (AMD EPYC).", "Our DFT code, r²SCAN single point with band energies (41 atoms, 48 k-points, bands at 4 k-points): 14 s on 16 vCPUs (AMD EPYC).", "Our DFT code, r²SCAN DFPT Γ-point phonons, permittivity and Born charges with their ground state (41 atoms, 24 k-points, further k-points of its own for the field's response): 1.9 min on 16 vCPUs (AMD EPYC).", "pydefect, finite-size charge corrections, 15 runs: 1 to 2 s each on 4 vCPUs (AMD EPYC), summing to 28 s.", "Its runs, timed or not, include those on the perfect crystal, and the semilocal search for the defect's structures."]}}